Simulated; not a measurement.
{"formula": "VSbSe4", "space_group": "C2/m", "property": "magnetocrystalline anisotropy and orbital moments", "method": {"name": "r²SCAN with spin–orbit coupling, in the projected form, by second variation", "program": "dft", "known_error": "Our tests hardly cover such a crystal, and so don't give its error. r²SCAN has no unique form for spins that can tilt. On 60 random magnets with small cells, in the DFT code but with older PAW data and coarser k-meshes, the spin–orbit part in its multicollinear form, which we trust less, differed from the projected form's by a median of 21%, and had the other sign for 6. In the projected form, second variation came within 10% of self-consistent runs for 56 of the 58 of those that had both."}, "notes": ["The anisotropy is for 0 K, and includes the dipolar energy. We haven't tested the orbital moments against measurements.", "An element's sites are numbered as they come in the structure.", "The remaining notes are on the crystal's structure and ground state.", "The ground state's two gaps alone don't show whether spin–orbit coupling has inverted the bands.", "r²SCAN+rVV10 can choose the wrong magnetic order, or give one to a crystal that really has none."], "caution": "Some of these results are doubtful; see the notes after them.", "values": {"anisotropy_constant_MJ_per_m3": 0.028, "anisotropy_energy_meV_per_magnetic_atom": 0.026, "easy_axis": "[1 −0.38 −0.86]", "hard_axis": "[0.30 −0.05 1]", "direction_is_clear_of_the_known_error": false, "orbital_moments_μB": {"spins along [1 −0.38 −0.86]": {"V": -0.03, "Se1": 0.006}, "spins along [0.03 1 −0.01]": {"V": -0.032, "Se1": 0.005}}}, "structure": {"cell": {"a": 12.345, "b": 3.654, "c": 6.561, "beta": 98.95}, "sites": [["V", "2a", 0, 0, 0], ["Sb", "2d", 0, 0.5, 0.5], ["Se", "4i", 0.1262, 0, 0.3465], ["Se", "4i", 0.3808, 0, 0.1223]], "relaxed_in": "r²SCAN+rVV10", "starting_structure": "a calculated one from the Alexandria database"}, "ground_state": {"method": "r²SCAN+rVV10", "program": "dft", "energy_above_hull_meV_per_atom": 14, "magnetic_order": "antiferromagnetic"}, "notes_on_the_results": {"notes": ["In the calculated order, spins are opposed in all of the V–V pairs at 3.65 Å. The real crystal's pattern can be another.", "These values may be far off, even in sign, since it is an insulator whose V has 1 of one spin's d orbitals, and none of the other's, over 80% full.", "Spin–orbit coupling is added to the collinear state by second variation. In r²SCAN the spin moments within atomic spheres are V ±1.53, Se1 ±0.10 μB. Without spin–orbit coupling, and on a rough k-mesh, the gap is about 0.3 eV.", "The easiest direction comes out as [1 −0.38 −0.86]. Spins along [0.03 1 −0.01] cost 0.0257 meV per magnetic atom more, and along [0.30 −0.05 1], the hardest, 0.1943. The barrier between the first two is K = 0.0282 MJ/m³, to within about 0.0027 from the k-points and their smearing. K is less than semilocal functionals usually miss by in an insulator, so which direction is easier isn't settled. The order has less symmetry than the crystal, and this is for the domain whose spins are reversed by the shortest step along [110] and kept by that along [1 −1 0].", "In meV per magnetic atom, the energy along [0.03 1 −0.01] less that along [1 −0.38 −0.86] is made of +0.0173 from spin–orbit coupling in second variation and +0.0085 from the dipolar fields between the atoms (without a sample's shape). Half the change in each element's spin–orbit energy is V −0.0163, Sb +0.0417, Se −0.0105. That splits what two elements cause together equally between them, and would add up to the first part if second order were exact.", "Orbital moments are means over a site's atoms, projected on orthogonalised (Löwdin) atomic orbitals, in second variation, and positive where parallel to the atom's spin.", "The dipolar part is summed over the spin density of the run without spin–orbit coupling. It leaves out each atom's field on itself, taking an atom to be all the points that lie nearest to it.", "In its projected form, r²SCAN sees the spin density only along the direction that is being tested, so a tilt of the spins away from that direction has no exchange field.", "The finest k-mesh has 512 points, with a smearing of 0.05 eV. The directions are compared by their free energies at that smearing. The PAW data and the cutoff, of 495 eV, are the defaults of the DFT code.", "The remaining notes are on the crystal's structure and ground state.", "Calculated moments can open a gap as narrow as this crystal's in one that is really a metal, as r²SCAN's do in TaSe₂, though a real gap may also be wider."]}, "run_times": {"this_property": ["r²SCAN single point (12 atoms, 64 k-points, spin-polarised): 18 s on 8 vCPUs (Intel Xeon).", "NumPy and SciPy, dipolar sum over the spin density: 5 s on 8 vCPUs (Intel Xeon).", "r²SCAN single point with force-theorem magnetic anisotropy, continued from the converged state, 2 runs (12 atoms, 64 k-points, spin-polarised): 67 s and 3.7 min (512-point k-mesh for the non-self-consistent bands) on 8 vCPUs (Intel Xeon).", "Together these used 42 vCPU-minutes."]}}